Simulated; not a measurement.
{"formula": "KNaSc2Cl8", "space_group": "P2/m", "property": "orbital make-up of the electronic states", "method": {"name": "r²SCAN+rVV10, with Löwdin's projections of the states", "program": "our DFT code", "known_error": "In our tests on 61 crystals, our DFT code and VASP agreed within 0.05 eV on a centre and 1 point on a share nine times in ten, but another choice of orbitals often changes a share by 10 to 60% of itself, and typically moves a centre by 0.1 eV, or by 0.3 for an early metal's d and 0.7 for a metal's p."}, "notes": ["Our DFT code projects the states on free atoms' orbitals, made orthogonal by Löwdin's method, and our own script averages over energy, so counts and shares are approximate.", "A shell's centre is the mean energy of the middle 80% of its filled states, over all its element's atoms, and its marks are the means around their 10% and 90% points. Its count includes its share of the bonds, so a formally empty shell has one too.", "Energies are from the valence-band top, and states are counted down to −17 eV. A shell may have gaps between its marks, so its centre is a mean and needn't be a level. Weight in a distant band can pull a mark far out, and the centre too.", "The shares of the highest filled and the lowest empty state are means over any states that are degenerate with them. Those within 0.3 eV can differ, since a flatter band nearby can outweigh that state.", "The rest of the states lies in shells that aren't named, such as most elements' outer s, or in no orbital, as between the atoms. Most metals' empty p shells aren't projected on, so their neighbours' counts and shares take in part of that weight.", "The d shell of Sc is wide enough to take in part of the neighbours' states, so its weight in the filled states can be too high.", "The remaining notes are on the crystal's structure and ground state.", "The gap of a halide in r²SCAN+rVV10 is typically 25 to 35% too narrow, by our tests."], "values": {"filled_shells": {"K 3p": {"electrons_per_atom": 6.0, "centre_eV": -10.83, "lower_mark_eV": -10.9, "upper_mark_eV": -10.7}, "Sc 3d": {"electrons_per_atom": 1.5, "centre_eV": null, "lower_mark_eV": null, "upper_mark_eV": -1.0}, "Cl 3p": {"electrons_per_atom": 5.5, "centre_eV": -1.38, "lower_mark_eV": -2.7, "upper_mark_eV": -0.2}}, "shares_within_0.3_eV_of_the_valence_band_top_percent": {"Cl 3p": 98, "Sc 3d": 1, "the rest": 1}, "shares_within_0.3_eV_of_the_conduction_band_bottom_percent": {"Sc 3d": 89, "Cl 3p": 6, "the rest": 5}, "shares_of_the_highest_filled_state_percent": {"Cl 3p": 99, "the rest": 1}, "shares_of_the_lowest_empty_state_percent": {"Sc 3d": 89, "Cl 3p": 5, "the rest": 6}}, "structure": {"cell": {"a": 6.141, "b": 7.68, "c": 6.658, "beta": 92.22}, "sites": [["K", "1a", 0, 0, 0], ["Na", "1b", 0, 0.5, 0], ["Sc", "2l", 0.5, 0.2546, 0.5], ["Cl", "2m", 0.275, 0, 0.6258], ["Cl", "2n", 0.2681, 0.5, 0.6379], ["Cl", "4o", 0.281, 0.2667, 0.1902]], "relaxed_in": "r²SCAN+rVV10", "starting_structure": "a calculated one from the Alexandria database"}, "ground_state": {"method": "r²SCAN+rVV10", "program": "our DFT code", "energy_above_hull_meV_per_atom": 61, "magnetic_order": "none"}, "notes_on_the_results": {"notes": ["Part of Sc 3d lies far down, among the s bands, which pull its lower mark down to −10.6 eV, and can pull its centre too, which comes out at −2.55 eV, so neither is given as a value.", "The highest energy at which K 3p holds most of the states is −10.73 eV, and the next band begins 7.45 eV above that."]}, "run_times": {"this_property": ["Our DFT code, r²SCAN+rVV10 single point with density of states (12 atoms, 4×4×4 k-mesh, 648-point k-mesh for the density of states): 32 s on 16 vCPUs (AMD EPYC)."]}}